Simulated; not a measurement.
{"material": "amorphous SiO₂/largely crystalline HfO₂ with an oxide layer of 75% B and 25% Ti", "family": "dipole layers between amorphous silica and largely crystalline hafnia", "design": {"dopant": "B", "codopant": "Ti", "share": 25}, "added_cations_1e14_per_cm2": {"B": 5.44, "Ti": 1.81}, "method": "Learned potentials made this structure. NEP89 quenched the two films, and PET-MAD relaxed them, and then, with every mass set to 25 u, melted the middle of the stack at 5000 K, held it at 3200 K for 4.5 ps, cooled it to 1400 K in 9 ps and then to 100 K, and relaxed it. r²SCAN at 500 eV (PAW, Γ point, dipole correction) then relaxed it for up to 12 steps, towards 0.12 eV/Å. Atoms tagged 0 stayed where the potentials put them, and those tagged 2 moved as one body. The undoped stacks' and crystalline oxides' values were calculated beforehand in the DFT code, with the same PAW files. A threshold shift is the vacuum step of a blank, which is the same stack with a layer of HfO₂, less this stack's.", "check_against_measurements": "This method missed its check: for six elements, differences between mean shifts were 0.32 V off, where 0.25 was allowed and predicting no change gives 0.44. That supports a large change's direction, and not its size. The other quantities are unchecked. No measured shift was compared for B. Measured with Ti alone, in other stacks: about +0.25 V for 1 nm of its oxide (Maeng et al., Applied Physics Letters 96, 082905, 2010).", "limits": "There is no silicon channel, gate metal or fixed charge, and the layer was put at the interface by hand. The potentials have no explicit long-range electrostatics. PET-MAD's energies favour large dipoles more than r²SCAN's do, so it probably exaggerates differences between layers. The slab's free faces can set its gap. The melt's height is fixed by an assumed volume for each oxide, which the added thickness mostly repeats.", "note": "This is one small glass. Its step scatters from glass to glass by 0.6 to 1.2 V, depending on the layer, so only the mean of many is a prediction. A state's shares are as the DFT code divides it among the atoms, and another division would give other shares.", "zero_of_the_shifts": "The blank only adds HfO₂ to HfO₂, which should shift nothing, yet its vacuum step lies 0.26 ± 0.05 V from that of the stack with no layer, for an unknown cause. So the zero of these shifts is unsure by about that much, and those from the blank were mostly more negative than the measured ones. This layer's mean shift is negative from the blank and positive from the stack with no layer, so the calculation doesn't show which way it moves a threshold.", "threshold_shift_of_all_cells_V": {"mean": -0.088, "standard_error": 0.072, "cells": 128, "mean_from_the_stack_with_no_layer": 0.177}, "r2SCAN": {"vacuum_step_hafnia_less_silica_eV": -0.859, "slab_gap_eV": 2.847, "highest_filled_state_shares": {"Si": 0.0, "O": 0.95, "Hf": 0.05, "Ti": 0.0, "B": 0.0}, "lowest_empty_state_shares": {"Si": 0.0, "O": 0.22, "Hf": 0.06, "Ti": 0.72, "B": 0.0}, "threshold_shift_V": -0.382, "largest_force_left_eV_per_angstrom": 0.064, "dopants": {"B": {"effective_coordination_number": 3.12, "oxygen_bond_angstrom": 1.392, "share_of_its_oxygens_on_Si": 0.26, "share_of_its_oxygens_on_Hf": 0.68}, "Ti": {"effective_coordination_number": 4.2, "oxygen_bond_angstrom": 1.867, "share_of_its_oxygens_on_Si": 0.22, "share_of_its_oxygens_on_Hf": 0.67}}, "Si_O_Si_bridges": 42, "oxygens_on_one_Si": 12, "O_O_bonds": 0}, "structure_from_the_learned_potentials": {"cell_angstrom": [10.5, 10.5, 28.0], "elements": "Si Si O O O O Si Si O Si Si Si O O Si O O O O O Si Si Si O Si Si O O Si Si O Si O O O O O Si Si O O O O O O O O O O O Si O Si O O O Si O O O Si O O O O O O O O Si Si O O O O O Hf Hf Hf O O O Hf O O O O O Hf O Hf O Hf O O O O Hf O O Hf O Hf Hf Hf O O Hf Hf O Hf O O O O O Hf O O O O O Hf Hf Hf O Hf O Hf O O O O O O Hf O O O O O Hf O Hf O Ti O Ti O O O O O O O B O O B B B O B B O", "tags": "111011101000100000101010100111110001000011100110010010100101111001100101112111111212122221212121122212221112112222121112212121122211112222221121111111111111111111111", "positions_angstrom": [[1.769, 0.432, 12.096], [8.063, 1.08, 9.015], [1.801, 5.64, 9.323], [2.651, 1.291, 7.064], [7.798, 9.013, 15.494], [9.692, 8.29, 11.822], [6.729, 8.511, 14.323], [8.625, 1.405, 5.954], [8.008, 6.32, 12.188], [2.862, 2.906, 6.994], [1.826, 6.92, 8.347], [10.411, 3.842, 5.904], [2.863, 6.503, 11.869], [6.499, 3.457, 7.227], [7.624, 4.631, 7.271], [4.256, 3.054, 6.073], [7.015, 5.874, 6.448], [8.949, 10.359, 5.532], [7.318, 8.721, 12.824], [7.37, 8.236, 5.406], [9.778, 1.955, 11.135], [3.783, 0.12, 7.101], [3.012, 4.628, 9.677], [3.461, 9.398, 6.07], [8.129, 7.872, 11.675], [7.291, 8.768, 8.612], [8.755, 1.414, 7.597], [7.329, 2.471, 14.469], [8.85, 2.148, 14.051], [7.886, 3.791, 10.005], [8.865, 1.936, 12.459], [4.246, 6.717, 11.017], [2.096, 7.242, 5.201], [6.136, 8.044, 7.722], [7.091, 1.838, 5.468], [0.47, 0.709, 17.065], [9.135, 4.276, 6.817], [0.604, 6.722, 5.688], [6.324, 7.329, 6.258], [3.176, 3.6, 8.452], [2.764, 0.971, 13.264], [0.816, 1.637, 11.528], [7.241, 2.372, 9.529], [7.843, 4.937, 8.835], [9.776, 2.42, 5.322], [7.598, 8.12, 10.127], [1.78, 8.292, 9.244], [1.421, 3.504, 6.487], [3.222, 7.095, 7.524], [9.433, 3.411, 10.439], [3.409, 7.758, 6.046], [8.639, 8.682, 7.653], [6.704, 5.358, 12.335], [4.869, 7.239, 5.537], [3.505, 8.001, 14.811], [10.0, 7.893, 5.423], [8.78, 8.806, 6.004], [2.59, 10.294, 10.857], [7.026, 10.352, 8.86], [6.924, 4.221, 11.226], [2.577, 4.995, 12.477], [5.623, 7.907, 17.22], [2.735, 4.003, 11.164], [5.224, 0.85, 6.877], [3.758, 9.966, 8.562], [1.158, 4.822, 13.21], [4.329, 5.589, 9.838], [0.204, 5.249, 5.068], [0.657, 6.54, 7.305], [3.052, 9.193, 9.779], [5.748, 2.313, 6.355], [9.244, 0.801, 10.105], [6.2, 7.02, 14.679], [4.98, 5.34, 16.737], [7.815, 2.566, 22.927], [6.34, 4.523, 13.712], [6.914, 9.524, 17.442], [4.445, 7.825, 18.846], [9.916, 7.666, 18.759], [2.628, 7.845, 17.439], [8.575, 2.486, 18.555], [2.565, 6.071, 22.921], [7.056, 6.181, 17.402], [10.257, 2.569, 22.87], [1.249, 2.321, 19.089], [7.817, 6.065, 22.922], [2.558, 9.57, 22.925], [10.211, 7.822, 20.913], [8.962, 7.818, 22.5], [0.028, 7.859, 16.775], [6.375, 9.566, 21.4], [1.308, 9.549, 15.52], [8.962, 0.815, 22.502], [0.862, 6.31, 19.213], [7.488, 4.313, 21.11], [2.761, 3.884, 17.786], [0.669, 9.562, 19.1], [3.709, 0.818, 22.5], [4.961, 0.816, 20.915], [7.49, 0.814, 21.114], [2.087, 9.928, 17.503], [4.962, 7.816, 20.913], [3.709, 7.819, 22.497], [3.711, 4.318, 22.502], [10.047, 1.153, 18.782], [6.061, 9.584, 19.297], [5.026, 2.68, 14.612], [1.125, 6.071, 21.394], [3.439, 1.612, 15.005], [9.06, 5.736, 18.246], [6.375, 6.065, 21.399], [7.489, 7.818, 21.112], [4.961, 4.317, 20.917], [10.212, 0.818, 20.914], [0.206, 4.89, 16.701], [10.258, 6.07, 22.867], [2.003, 5.762, 17.709], [3.646, 10.186, 15.807], [2.222, 5.945, 15.606], [2.239, 7.822, 21.106], [2.24, 0.821, 21.108], [3.547, 9.698, 18.924], [6.374, 2.564, 21.4], [4.418, 6.07, 14.985], [1.122, 9.571, 21.395], [6.258, 2.445, 19.285], [4.75, 0.857, 18.822], [10.253, 9.571, 22.869], [1.126, 2.57, 21.397], [2.564, 2.57, 22.926], [8.794, 10.29, 17.721], [6.819, 4.088, 17.877], [6.038, 6.109, 19.24], [5.487, 6.404, 12.008], [5.0, 9.566, 22.868], [8.962, 4.315, 22.497], [5.006, 2.566, 22.874], [5.008, 6.07, 22.873], [7.81, 9.567, 22.933], [2.24, 4.32, 21.11], [3.551, 5.997, 19.042], [4.768, 4.364, 18.747], [10.212, 4.316, 20.912], [9.785, 9.899, 15.964], [5.405, 9.471, 14.47], [1.45, 7.738, 15.358], [7.997, 7.881, 18.198], [0.848, 4.2, 14.922], [3.716, 4.845, 13.618], [0.851, 9.732, 12.684], [8.435, 5.512, 16.05], [9.83, 3.324, 14.546], [9.308, 0.754, 14.707], [1.999, 2.911, 15.237], [3.719, 2.594, 19.348], [0.146, 8.575, 12.757], [5.855, 0.673, 17.21], [4.193, 8.22, 10.443], [9.412, 5.328, 16.967], [6.226, 3.218, 14.241], [2.566, 2.566, 18.429], [0.402, 7.746, 13.853], [4.185, 9.197, 15.029], [7.324, 3.001, 18.534], [2.992, 1.405, 17.508]]}, "structure_after_r2SCAN": {"cell_angstrom": [10.5, 10.5, 28.0], "elements": "Si Si O O O O Si Si O Si Si Si O O Si O O O O O Si Si Si O Si Si O O Si Si O Si O O O O O Si Si O O O O O O O O O O O Si O Si O O O Si O O O Si O O O O O O O O Si Si O O O O O Hf Hf Hf O O O Hf O O O O O Hf O Hf O Hf O O O O Hf O O Hf O Hf Hf Hf O O Hf Hf O Hf O O O O O Hf O O O O O Hf Hf Hf O Hf O Hf O O O O O O Hf O O O O O Hf O Hf O Ti O Ti O O O O O O O B O O B B B O B B O", "tags": "111011101000100000101010100111110001000011100110010010100101111001100101112111111212122221212121122212221112112222121112212121122211112222221121111111111111111111111", "positions_angstrom": [[1.722, 0.508, 12.028], [8.056, 1.086, 9.01], [1.786, 5.639, 9.307], [2.651, 1.291, 7.064], [7.676, 9.189, 15.283], [9.61, 8.362, 11.65], [6.606, 8.639, 14.159], [8.625, 1.405, 5.954], [7.95, 6.377, 12.2], [2.862, 2.906, 6.994], [1.826, 6.92, 8.347], [10.411, 3.842, 5.904], [2.792, 6.527, 11.8], [6.499, 3.457, 7.227], [7.624, 4.631, 7.271], [4.256, 3.054, 6.073], [7.015, 5.874, 6.448], [8.949, 10.359, 5.532], [7.221, 8.8, 12.669], [7.37, 8.236, 5.406], [9.768, 2.004, 11.049], [3.783, 0.12, 7.101], [2.995, 4.632, 9.656], [3.461, 9.398, 6.07], [8.065, 7.896, 11.607], [7.291, 8.768, 8.612], [8.755, 1.414, 7.597], [7.11, 2.474, 14.24], [8.658, 2.25, 13.863], [7.877, 3.805, 10.006], [8.748, 2.001, 12.286], [4.196, 6.736, 10.988], [2.096, 7.242, 5.201], [6.136, 8.044, 7.722], [7.091, 1.838, 5.468], [0.334, 0.875, 16.808], [9.135, 4.276, 6.817], [0.604, 6.722, 5.688], [6.324, 7.329, 6.258], [3.176, 3.6, 8.452], [2.687, 1.045, 13.207], [0.798, 1.735, 11.472], [7.238, 2.378, 9.541], [7.843, 4.937, 8.835], [9.776, 2.42, 5.322], [7.523, 8.059, 10.072], [1.769, 8.296, 9.237], [1.421, 3.504, 6.487], [3.222, 7.095, 7.524], [9.448, 3.459, 10.352], [3.409, 7.758, 6.046], [8.639, 8.682, 7.653], [6.658, 5.404, 12.328], [4.869, 7.239, 5.537], [3.378, 8.153, 14.568], [10.0, 7.893, 5.423], [8.78, 8.806, 6.004], [2.564, 10.334, 10.823], [7.026, 10.352, 8.86], [6.929, 4.257, 11.237], [2.432, 5.017, 12.376], [5.444, 8.186, 16.954], [2.666, 3.994, 11.112], [5.224, 0.85, 6.877], [3.758, 9.966, 8.562], [0.961, 4.933, 13.006], [4.307, 5.596, 9.827], [0.204, 5.249, 5.068], [0.657, 6.54, 7.305], [3.03, 9.212, 9.773], [5.748, 2.313, 6.355], [9.277, 0.815, 10.044], [6.109, 7.155, 14.594], [4.775, 5.595, 16.509], [7.64, 2.816, 22.631], [6.189, 4.628, 13.707], [6.754, 9.782, 17.181], [4.274, 8.015, 18.563], [9.724, 7.879, 18.503], [2.487, 8.031, 17.188], [8.393, 2.705, 18.216], [2.39, 6.32, 22.624], [6.881, 6.43, 17.062], [10.081, 2.819, 22.574], [1.092, 2.548, 18.774], [7.642, 6.314, 22.626], [2.383, 9.82, 22.628], [10.035, 8.071, 20.617], [8.786, 8.068, 22.203], [-0.094, 8.039, 16.545], [6.199, 9.816, 21.103], [1.187, 9.715, 15.28], [8.787, 1.065, 22.206], [0.68, 6.53, 18.935], [7.312, 4.562, 20.814], [2.609, 4.09, 17.471], [0.513, 9.776, 18.842], [3.533, 1.067, 22.204], [4.785, 1.066, 20.619], [7.314, 1.063, 20.818], [1.937, 10.098, 17.269], [4.786, 8.065, 20.617], [3.533, 8.069, 22.201], [3.536, 4.568, 22.205], [9.882, 1.387, 18.486], [5.925, 9.864, 19.018], [4.861, 2.856, 14.674], [0.95, 6.321, 21.098], [3.26, 1.782, 14.959], [8.865, 5.959, 17.982], [6.2, 6.315, 21.102], [7.313, 8.067, 20.816], [4.785, 4.566, 20.62], [10.037, 1.067, 20.618], [0.042, 5.094, 16.47], [10.082, 6.32, 22.571], [1.836, 5.96, 17.46], [3.535, 10.305, 15.624], [2.096, 6.118, 15.365], [2.063, 8.071, 20.809], [2.065, 1.07, 20.812], [3.403, 9.918, 18.666], [6.199, 2.813, 21.104], [4.267, 6.194, 14.731], [0.947, 9.82, 21.098], [6.089, 2.71, 18.984], [4.595, 1.086, 18.539], [10.077, 9.82, 22.573], [0.95, 2.819, 21.1], [2.388, 2.82, 22.629], [8.651, 10.496, 17.487], [6.645, 4.322, 17.538], [5.864, 6.356, 18.93], [5.412, 6.427, 12.013], [4.824, 9.816, 22.571], [8.787, 4.564, 22.201], [4.83, 2.816, 22.577], [4.832, 6.32, 22.577], [7.635, 9.816, 22.636], [2.064, 4.569, 20.814], [3.371, 6.194, 18.798], [4.615, 4.585, 18.464], [10.036, 4.565, 20.615], [9.663, 10.033, 15.75], [5.28, 9.594, 14.245], [1.366, 7.905, 15.135], [7.824, 8.104, 17.896], [0.595, 4.329, 14.712], [3.537, 4.818, 13.523], [0.723, 9.838, 12.535], [8.31, 5.753, 15.761], [9.543, 3.499, 14.355], [9.187, 0.891, 14.514], [1.726, 3.03, 15.014], [3.543, 2.809, 19.057], [0.048, 8.667, 12.588], [5.705, 0.936, 16.927], [4.169, 8.245, 10.443], [9.249, 5.554, 16.714], [6.051, 3.306, 14.197], [2.402, 2.8, 18.141], [0.281, 7.831, 13.67], [4.06, 9.341, 14.815], [7.152, 3.238, 18.199], [2.841, 1.614, 17.19]]}, "run_times": ["melt and quench of 2 cells with the learned potential PET-MAD, 64 runs (165 atoms): 2,406 to 5,073 s each on 4 vCPUs (AMD EPYC, Intel Xeon).", "r²SCAN relaxation, 128 runs (165 atoms): 118 to 1,093 s each on 16 vCPUs (AMD EPYC, Intel Xeon).", "HSE06 single point, 4 runs (165 atoms): 463 to 652 s each on 16 vCPUs (AMD EPYC, Intel Xeon)."]}